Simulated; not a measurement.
{"formula": "FrHgPuSe3", "space_group": "Cmcm", "property": "refractive index and optical absorption", "method": {"name": "r²SCAN+rVV10 by independent particles, moved to HSE06's gap, without excitons, local fields, phonons or spin–orbit coupling", "program": "dft", "known_error": "We have no test on magnets, and in our tests on 54 other crystals with direct gaps over 1.2 eV, it missed the refractive index measured below the gap by 3% on average."}, "notes": ["Spin–orbit coupling, which is left out, splits a partly filled f shell, and may change the gap and this spectrum markedly.", "The onsets share the error of HSE06's gap. We have no test on such magnets, and in our tests on four magnetic dioxides of actinides HSE06 missed the measured gap by 0.3 eV on average.", "The remaining notes are on the crystal's structure and ground state.", "Nearly all the compounds of Fr from which the hull is built are copies of like elements' compounds, so a missing competing phase is likelier than usual.", "A partly filled 5f shell has several states in r²SCAN, and a calculation can end in one that is up to 0.1 eV per atom above the lowest, with another gap and another ranking of the magnetic orders.", "r²SCAN puts the filled 5f levels of plutonium too high and the empty ones too low, so the real gap may be much wider than r²SCAN's.", "r²SCAN+rVV10 can choose the wrong magnetic order, or give one to a crystal that really has none."], "caution": "Some of these results are doubtful; see the notes after them.", "structure": {"cell": {"a": 4.324, "b": 16.094, "c": 11.197}, "sites": [["Fr", "4c", 0, 0.257, 0.25], ["Hg", "4c", 0, 0.5473, 0.25], ["Pu", "4a", 0, 0, 0], ["Se", "4c", 0, 0.9406, 0.25], ["Se", "8f", 0, 0.3787, 0.5436]], "relaxed_in": "r²SCAN+rVV10", "starting_structure": "a guess, made by putting other elements into another crystal's structure, with its cell estimated from like compounds, by learned potentials and a fit to DFT's volumes"}, "values": {"refractive_index_at_long_wavelengths": 2.44, "electronic_permittivity": 5.95, "refractive_index_at_589_nm": 2.81, "refractive_index_at_589_nm_by_polarisation": {"along a": 2.97, "along b": 2.48, "along c": 2.94}, "birefringence_at_long_wavelengths": 0.23, "birefringence_at_589_nm": 0.493, "abbe_number": null, "onset_of_direct_absorption_at_1_per_μm_eV": 1.88, "onset_above_band_gap_eV": 0.15, "onset_of_direct_absorption_at_10_per_μm_eV": 2.22, "direct_absorption_at_589_nm_per_μm": 2.2, "efficiency_of_an_ideal_solar_cell_0.5_μm_thick_by_direct_absorption_percent": 23.7}, "ground_state": {"method": "r²SCAN+rVV10", "program": "dft", "energy_above_hull_meV_per_atom": 0, "magnetic_order": "ferromagnetic", "kind_of_order_is_decided_in_this_method": false}, "notes_on_the_results": {"notes": ["Every transition is moved up by 0.97 eV, which makes the least direct gap 1.73 eV, as in HSE06. That is also its band gap.", "The transition across r²SCAN+rVV10's least direct gap, at Γ, is weak: its Kane energy 2|p|²/m is 0.44 eV, as a mean over polarisations (0.00 along a, 0.00 along b and 1.3 along c). The first transition at that point whose mean Kane energy is 1 eV or more lies 1.18 eV higher.", "Some polarisation reaches 1 per μm at 1.75 eV, and at 2.15 eV all of them do, a spread of 0.40 eV. By axis, it is first reached at 1.98 eV along a, 2.15 eV along b and 1.75 eV along c.", "Up to 9 eV, the mean ε₂, smoothed by 0.1 eV, has 5 peaks, of which the lowest in energy and the most prominent are 1.9 at 2.3 eV, 6.6 at 4.6 eV, 7.9 at 5.8 eV and 5.6 at 8.2 eV.", "Light of 589 nm lies above the direct gap, so the index there is the real part of a complex one, which we haven't tested and which can change fast with the wavelength. The mean index doesn't rise from 656 nm to 486, where it is 2.68 and 2.66, so it has no Abbe number.", "Sunlight (AM1.5G) offers 21.6 mA/cm² above the band gap of 1.73 eV, of which a film 500 nm thick on a mirror, with no reflection at its front, absorbs 18.0. With only the radiative loss of a perfect absorber with that gap, a film's efficiency would be 23.7%. That is as uncertain as the absorption near the edge.", "The shift exceeds the gap that it corrects, so the strength of the absorption near the edge is uncertain. Where that absorption is strong, the index is uncertain too, even at long wavelengths. In a magnet one shift for all transitions is crude, and those within an ion's own shell, which colour many such crystals, are missing. With Pu, spin–orbit coupling could lower the edge by anything from almost nothing to about 1.2 eV, and no value from this spectrum is corrected for that. If p, d or f levels of Hg and Pu form a band edge, spin–orbit coupling mixes them, which can brighten a weak or forbidden transition, though not one that parity forbids, and can shrink the spread between polarisations. r²SCAN+rVV10 misplaces the f levels of Pu, so the transitions from or to them are unreliable.", "The remaining notes are on the crystal's structure and ground state.", "The ground state's moments on plutonium are the spins alone, without the orbital moments that spin–orbit coupling brings. The real moments on plutonium, and their order, may be quite different, or they may vanish.", "The magnetic order is undecided, since the lowest states are too close to rank with confidence."]}, "run_times": {"this_property": ["HSE06 single point with band energies, 2 runs (12 atoms, 12 k-points, bands at 4 k-points, spin-polarised): 4.5 to 5.0 min each on 32 vCPUs (Intel Xeon).", "PBEsol+U single point, 2 runs (12 atoms, 10 k-points, spin-polarised): 28 to 72 s each on 4 vCPUs (Intel Xeon).", "PBEsol+U search for the lowest filling of the orbitals (12 atoms, 10 k-points, spin-polarised, light settings): 3.3 min on 4 vCPUs (Intel Xeon).", "r²SCAN+rVV10 single point with independent-particle optics, 2 runs (12 atoms, 120 k-points, spin-polarised): 2.0 min (1 k-point for the optics, 44 empty bands) and 18 min (92 empty bands, k·p interpolation between the k-points) on 16 vCPUs (Intel Xeon).", "Together these used 11 vCPU-hours."]}}